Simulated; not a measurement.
{"formula": "CsK2Mn3(P2O7)2Cl", "space_group": "P2/c", "property": "magnetic ordering temperature, exchange couplings and magnons", "method": {"name": "r²SCAN+U (U = 1.7 eV on Mn) fit to collinear orders' energies, with a classical Monte Carlo", "program": "The DFT code and UppASD 6.0.2", "known_error": "On oxides and fluorides with a U it was mostly too low, and came within a quarter of the measured ordering temperature for 7 of 9 in our first test but only 1 of 11 in a second, where it gave 0.1 to 2 times the measured one, and it was far too high for a ferromagnetic iodide."}, "notes": ["The couplings are from the energies of collinear orders, with the relaxed crystal held. 12 runs were made, in cells of up to 100 atoms. The k-meshes have 12 to 18 points.", "The magnons are from linear spin-wave theory without anisotropy.", "The Curie–Weiss temperature is much rougher than an ordering temperature, and can have the wrong sign where couplings compete.", "A coupling's neighbours are the number of such pairs that an atom of its first site has, on average.", "With the same couplings, quantum spins S would have mean-field and Curie–Weiss temperatures (S + 1)/S times as large as these classical ones.", "With a U the couplings and magnons may still be too strong. Classical spins order too low, which can hide that in the temperature.", "An element's sites are numbered as they come in the structure.", "The remaining notes are on the crystal's structure and ground state.", "In our tests on oxides of divalent Mn or Ni, the gap in r²SCAN with a U was mostly too narrow, by up to 1.8 eV.", "r²SCAN+U can choose the wrong magnetic order, or give one to a crystal that really has none."], "caution": "Some of these results are doubtful; see the notes after them.", "structure": {"cell": {"a": 7.619, "b": 5.386, "c": 18.998, "beta": 100.96}, "sites": [["Cs", "2e", 0, 0.2037, 0.25], ["K", "4g", 0.4152, 0.223, 0.0849], ["Mn", "2f", 0.5, 0.7171, 0.25], ["Mn", "4g", 0.1085, 0.2127, 0.4603], ["P", "4g", 0.0947, 0.3104, 0.6267], ["P", "4g", 0.2905, 0.2822, 0.9014], ["O", "4g", 0.0907, 0.118, 0.5661], ["O", "4g", 0.0958, 0.2806, 0.8474], ["O", "4g", 0.0984, 0.426, 0.0979], ["O", "4g", 0.2291, 0.2568, 0.6932], ["O", "4g", 0.29, 0.4977, 0.4515], ["O", "4g", 0.3003, 0.0368, 0.9419], ["O", "4g", 0.427, 0.3017, 0.854], ["Cl", "2f", 0.5, 0.2193, 0.25]], "relaxed_in": "r²SCAN+U (U = 1.7 eV on Mn)", "starting_structure": "a measured one from the Crystallography Open Database"}, "values": {"neel_temperature_K": null, "mean_field_temperature_K": 41, "curie_weiss_temperature_K": -28, "model_keeps_the_order": true, "magnon_bandwidth_meV": 4.4, "fastest_magnon_speed_km_per_s": 1.4, "slowest_magnon_speed_km_per_s": 0.26, "mean_spins_with_what_they_induce_μB": {"Mn1": 5.0, "Mn2": 5.0}, "chief_couplings": [{"pair": "Mn2–Mn2", "distance_Å": 3.35, "neighbours": 1, "spins": "opposed", "J_meV": -0.81}, {"pair": "Mn2–Mn2", "distance_Å": 3.94, "neighbours": 1, "spins": "parallel", "J_meV": -0.25}, {"pair": "Mn2–Mn2", "distance_Å": 5.39, "neighbours": 2, "spins": "opposed", "J_meV": -1.09}, {"pair": "Mn1–Mn1", "distance_Å": 5.39, "neighbours": 2, "spins": "opposed", "J_meV": -5.23}, {"pair": "Mn1–Mn2", "distance_Å": 5.75, "neighbours": 2, "spins": "opposed", "J_meV": -0.2}, {"pair": "Mn1–Mn2", "distance_Å": 6.04, "neighbours": 2, "spins": "parallel", "J_meV": -0.41}, {"pair": "Mn1–Mn2", "distance_Å": 6.06, "neighbours": 2, "spins": "opposed", "J_meV": -0.51}]}, "ground_state": {"method": "r²SCAN+U", "program": "dft", "energy_above_hull_meV_per_atom": 0, "magnetic_order": "antiferromagnetic"}, "notes_on_the_results": {"notes": ["They are fitted to E = −Σ J e·e over pairs of unit vectors, so a positive J favours parallel spins. There are 7 couplings, out to 6.1 Å, which take in those of longer bonds. The fit misses the energies by 0.01 meV per spin, where those energies span 6.4 meV per spin.", "All of one atom's couplings add up to: Mn1 +11.1, Mn2 +3.06 meV. In such a sum each counts as positive where it favours this order. In the model, parallel spins lie 6.4 meV per spin above this order, with the structure held.", "In the model this order is stable against every small turn, so no spiral, canting or other order lies lower.", "In a classical Monte Carlo (UppASD) it orders at 7.9 K, against 41 K in mean field. Many other orders have almost the same energy, and the order in which the simulated sample began may only be frozen in, so the Monte Carlo's figure is an upper bound."]}, "run_times": {"this_property": ["r²SCAN+U single point, 12 runs (spin-polarised): from 20 s (50 atoms, 18 k-points) to 86 s (100 atoms, 12 k-points) on 16 vCPUs (AMD EPYC), summing to 8.0 min.", "UppASD, classical Heisenberg Monte Carlo temperature scan with the model's ground state and spin waves (12 spins and 44 couplings per cell, supercells of some thousands of spins): 32 s on 16 vCPUs (AMD EPYC).", "Together these used 2.3 vCPU-hours."]}}